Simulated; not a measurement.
{"formula": "Ag2IBr", "space_group": "I-42d", "property": "band gap", "method": {"name": "HSE06, without phonons or spin–orbit coupling, but for the values that name the coupling", "program": "dft", "known_error": "In our tests on 80 compounds of Cu or Ag, HSE06 missed the measured gap by 0.35 eV on average, and was usually too narrow."}, "notes": ["The change that spin–orbit coupling makes to the gap is from HSE06 made self-consistent with it."], "structure": {"cell": {"a": 6.302, "c": 12.904}, "sites": [["Ag", "8d", 0.2653, 0.25, 0.125], ["I", "4a", 0, 0, 0], ["Br", "4b", 0, 0, 0.5]], "relaxed_in": "r²SCAN+rVV10", "starting_structure": "a calculated one from the Alexandria database"}, "values": {"band_gap_eV": 2.43, "gap_type": "direct", "valence_top_at": "Γ", "conduction_bottom_at": "Γ", "least_direct_gap_eV": 2.43, "band_gap_with_spin_orbit_eV": 2.23, "least_direct_gap_with_spin_orbit_eV": 2.23}, "ground_state": {"method": "r²SCAN+rVV10", "program": "dft", "energy_above_hull_meV_per_atom": 49, "band_gap_eV": 1.58, "band_gap_with_spin_orbit_eV": 1.44, "magnetic_order": "none"}, "run_times": {"this_property": ["HSE06 single point with band energies, 2 runs (8 atoms, bands at 1 k-point): 9 s (16 k-points) and 25 s (32 k-points) on 16 vCPUs (Intel Xeon).", "HSE06+SOC single point with band energies (8 atoms, 16 k-points, bands at 1 k-point): 39 s on 16 vCPUs (AMD EPYC).", "Together these used 19 vCPU-minutes."]}}